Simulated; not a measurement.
{"formula": "C6H18SSi2", "space_group": "C2/c", "property": "relaxed structure and formation energy", "method": {"name": "r²SCAN+rVV10", "program": "dft", "known_error": "On molecular and organic crystals with hydrogen in our tests, none with a Hubbard U, it put 14 formation energies 0.1 eV per atom below their measured enthalpies, and made volumes 5% too small, on average. Its competing phases and elements may have used any of our builds. Put on one zero, their energies agreed within 0.13 meV per atom in nine of ten, but about one magnetic run in fifty ended in another state."}, "notes": ["A learned potential took the relaxation's first steps, and DFT finished it. No distortion of lower symmetry was looked for, except any that an order of spins or orbitals brings, so the crystal may be unstable against one.", "The hull is built from a list of measured and predicted phases of these elements, in the same method. Most of those were relaxed by a learned potential and then loosely by DFT, which in a few left the potential's cell as it was.", "The formation energy leaves out zero-point energy, which matters with so much hydrogen.", "The cohesive energy is relative to free atoms, and not to free molecules.", "The groups are judged by their atoms' distances, and leave out bonds to metals.", "A label such as C1 counts that element's sites, in the structure's order.", "Our list of phases has no other structure of this formula, so none was compared.", "In a crystal of molecules, the gap in r²SCAN+rVV10 was typically 35 to 45% narrower than by G₀W₀ in our tests."], "values": {"formation_energy_eV_per_atom": -0.271, "energy_above_hull_meV_per_atom": 22, "cohesive_energy_eV_per_atom": 4.01, "band_gap_eV": 5.02, "gap_is_direct": true, "least_direct_gap_eV": 5.02, "density_g_per_cm3": 1.11, "volume_Å3_per_atom": 9.84, "magnetic_order": "none", "covalent_groups_of_non_metals_per_formula_unit": {"C6H18SSi2": 1}, "dimensions_of_bonding": 0, "is_polar": false, "nearest_neighbours_Å": {"C–H": 1.09, "Si–C": 1.86, "Si–S": 2.16}, "neighbours": {"Si": "3 C (1 at 1.86 and 2 at 1.87 Å) and 1 S at 2.16 Å [SiC₃S tetrahedron, angles 103 to 112°]", "C1, C2 and C3": "3 H at 1.09 to 1.10 Å and 1 Si at 1.86 to 1.87 Å", "H1, H2, H3, H4, H5, H6, H7, H8 and H9": "1 C at 1.09 to 1.10 Å", "S": "2 Si at 2.16 Å (109° apart)"}, "shortest_distances_of_other_pairs_Å": {"Si–Si": 3.51}, "lowest_mixture_of_other_formulas": [{"formula": "CH4", "space_group": "I-43m", "share_of_atoms": 0.833, "formation_energy_eV_per_atom": -0.258, "structure_is_from": "the Materials Project"}, {"formula": "SiC", "space_group": "P6_3mc", "share_of_atoms": 0.111, "formation_energy_eV_per_atom": -0.324, "structure_is_from": "the Materials Project"}, {"formula": "SiS2", "space_group": "P2_1/c", "share_of_atoms": 0.056, "formation_energy_eV_per_atom": -0.753, "structure_is_from": "the Materials Project"}], "energy_above_that_mixture_meV_per_atom": 22}, "measured": ["Measured at 100 K: a = 18.407 Å, b = 5.762 Å, c = 11.610 Å and β = 113.85° (Eußner and Dehnen, Chemical Communications, 2014; COD 7115670). The relaxed volume is 5.6% smaller. In the measured cell, the relaxed fractional coordinates put every atom but H within 0.23 Å of its measured place, and every H within 0.42 Å. A measured place of H is often rough, above all where it was found with X-rays, which hardly see H and put it too near the atom that it is bonded to.", "Measured: volume 10.43 Å³/atom (100 K, diffraction)."], "structure": {"cell": {"a": 17.866, "b": 5.615, "c": 11.355, "beta": 111.07}, "sites": [["Si", "8f", 0.1005, 0.0895, 0.2614], ["C", "8f", 0.0789, 0.273, 0.116], ["C", "8f", 0.132, 0.2823, 0.4049], ["C", "8f", 0.1815, 0.1316, 0.7753], ["H", "8f", 0.0418, 0.4275, 0.1162], ["H", "8f", 0.0485, 0.1715, 0.0299], ["H", "8f", 0.0903, 0.4287, 0.3967], ["H", "8f", 0.1352, 0.339, 0.1105], ["H", "8f", 0.1373, 0.1785, 0.4888], ["H", "8f", 0.1605, 0.2701, 0.7035], ["H", "8f", 0.1909, 0.3597, 0.4189], ["H", "8f", 0.2021, 0.2179, 0.8678], ["H", "8f", 0.2327, 0.042, 0.7635], ["S", "4e", 0, 0.8655, 0.25]], "relaxed_in": "r²SCAN+rVV10", "before_relaxation": {"source": "a measured one from the Crystallography Open Database", "space_group": "C2/c", "cell": {"a": 18.407, "b": 5.762, "c": 11.61, "beta": 113.85}, "sites": [["Si", "8f", 0.0993, 0.0956, 0.2703], ["C", "8f", 0.0792, 0.2753, 0.128], ["C", "8f", 0.1298, 0.2878, 0.4126], ["C", "8f", 0.1805, 0.1161, 0.7929], ["H", "8f", 0.0428, 0.4016, 0.125], ["H", "8f", 0.055, 0.1786, 0.0526], ["H", "8f", 0.0916, 0.4149, 0.396], ["H", "8f", 0.1291, 0.3406, 0.1312], ["H", "8f", 0.1312, 0.1971, 0.4848], ["H", "8f", 0.1629, 0.2275, 0.7232], ["H", "8f", 0.1827, 0.3518, 0.4312], ["H", "8f", 0.194, 0.1989, 0.8726], ["H", "8f", 0.2275, 0.0331, 0.7948], ["S", "4e", 0, 0.8775, 0.25]]}}, "notes_on_the_results": {"notes": ["Its volume ends 6% smaller than in the measured structure from which it began. The calculation leaves out thermal and zero-point expansion.", "Through its 3 C and 1 S, Si shares a corner with 1 Si (Si–S–Si 109°).", "The strongest bonds, judged by their lengths, form separate Si₂C₆H₁₈S groups, and the shortest contact between those is H–H at 2.37 Å. Between atoms other than H it is C–C at 3.81 Å.", "The formation energy is relative to diamond Si, graphite, H₂ molecules and orthorhombic S₈.", "The SiS₂ in the mixture lies 7 meV per atom below a measured form, which is in space group Ibam (COD 1010272).", "The relaxed crystal is itself among the listed phases, and the Materials Project or the COD lists a sample in its space group.", "No moments survive from a start with parallel spins.", "The band gap is direct, at Γ."]}, "run_times": {"relaxation_and_ground_state": ["The learned potential PET-MAD, first guess at the structure, which DFT may not use (54 atoms): 29 s on 4 vCPUs (AMD EPYC).", "r²SCAN+rVV10 single point (54 atoms, 20 k-points, spin-polarised): 8 s on 16 vCPUs (AMD EPYC).", "r²SCAN+rVV10 relaxation, 3 runs (54 atoms): from 8 s (24 k-points, 2 steps) to 27 s (20 k-points, 14 steps) on 16 vCPUs (AMD EPYC), summing to 48 s.", "r²SCAN+rVV10 single point with band energies, 2 runs (54 atoms, 24 k-points): 6 s (bands at 5 k-points) and 14 s (bands at 61 k-points) on 16 vCPUs (AMD EPYC).", "Together these used 22 vCPU-minutes."]}}